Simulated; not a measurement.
{"formula": "CaLaPtGa", "space_group": "Amm2", "property": "plasma frequency and Fermi velocity", "method": {"name": "r²SCAN", "program": "The DFT code and BoltzTraP2 26.3.1", "known_error": "In our tests on 28 metals, its plasma frequencies missed the measured ones by 13% in the median and were mostly too high, most of all in the magnets Fe and FeSn, at 1.7 and 2.6 times the measured."}, "notes": ["BoltzTraP2 interpolated the bands from 342 irreducible k-points. The sums over the Fermi surface are at 300 K, without spin–orbit coupling. The plasma frequency is Drude's, unscreened. All electrons are taken to have one mean free path λ, which isn't calculated. Correlations that make electrons heavier are left out."], "structure": {"cell": {"a": 4.207, "b": 4.191, "c": 11.613}, "sites": [["Ca", "2a", 0, 0, 0], ["La", "2b", 0.5, 0, 0.2849], ["Pt", "2a", 0, 0, 0.7149], ["Ga", "2b", 0.5, 0, 0.5742]], "relaxed_in": "r²SCAN", "starting_structure": "a calculated one from the Alexandria database"}, "values": {"plasma_frequency_eV": 3.28, "rms_fermi_velocity_1e5_m_per_s": 3.94, "resistivity_times_mean_free_path_1e-16_ohm_m2": 19.3, "lowest_plasma_frequency_eV": 2.71, "highest_plasma_frequency_eV": 3.6, "resistivity_times_mean_free_path_along_best_axis_1e-16_ohm_m2": 16.3, "resistivity_times_mean_free_path_along_worst_axis_1e-16_ohm_m2": 28.9}, "ground_state": {"method": "r²SCAN", "program": "dft", "energy_above_hull_meV_per_atom": 70, "magnetic_order": "none"}, "notes_on_the_results": {"notes": ["The plasma frequency is 3.60 eV along b, 3.46 along a and 2.71 along c, with a root mean square of 3.28. On their own k-mesh, these sums have 0.68 states per eV and atom at the Fermi level.", "The resistivity times λ is 16.3 × 10⁻¹⁶ Ω m² along b, 16.7 along a and 28.9 along c, with a harmonic mean of 19.3."]}, "run_times": {"this_property": ["r²SCAN single point with band energies, 3 runs (4 atoms, 480 k-points): from 20 s (bands at 132 k-points) to 28 s (bands at 320 k-points) on 4 vCPUs (AMD EPYC), summing to 69 s.", "BoltzTraP2, band interpolation and Boltzmann transport, 2 runs (4 atoms, 4 bands): 3 s (132 irreducible k-points) and 3 s (342 irreducible k-points) on 4 vCPUs (AMD EPYC).", "Together these used 5.0 vCPU-minutes."]}}